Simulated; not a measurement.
{"formula": "K2Cu2(SO4)3", "space_group": "P2_12_12_1", "property": "relaxed structure and formation energy", "method": {"name": "r²SCAN", "program": "dft", "known_error": "On oxides and halides in our tests, it missed measured formation enthalpies by 0.07 eV per atom and volumes by 1% on average. Its competing phases and elements may have used any of our builds. Put on one zero, their energies agreed within 0.13 meV per atom in nine of ten, but about one magnetic run in fifty ended in another state."}, "notes": ["A learned potential took the relaxation's first steps, and DFT finished it. No distortion of lower symmetry was looked for, except any that an order of spins or orbitals brings, so the crystal may be unstable against one.", "The hull is built from a list of measured and predicted phases of these elements, in the same method. Most of those were relaxed by a learned potential and then loosely by DFT, which in a few left the potential's cell as it was.", "In our tests the cohesive energies of 22 transition metals missed by 0.4 eV per atom on average, and a compound carries its elements' errors in proportion.", "A label such as K1 counts that element's sites, in the structure's order.", "The formation energy is relative to bcc K, fcc Cu, orthorhombic S₈ and O₂ molecules.", "Our list of phases has no other structure of this formula, so none was compared.", "r²SCAN can choose the wrong magnetic order, or give one to a crystal that really has none."], "caution": "Some of these results are doubtful; see the notes after them.", "values": {"formation_energy_eV_per_atom": -1.546, "energy_above_hull_meV_per_atom": 0, "cohesive_energy_eV_per_atom": 4.31, "band_gap_eV": 1.0, "gap_is_direct": false, "least_direct_gap_eV": 1.17, "density_g_per_cm3": 3.05, "volume_Å3_per_atom": 14.16, "magnetic_order": "ferrimagnetic", "kind_of_order_is_decided_in_this_method": true, "net_moment_μB_per_formula_unit": 0.0, "dimensions_of_bonding": 3, "is_polar": false, "nearest_neighbours_Å": {"S–O": 1.45, "Cu–O": 1.92, "K–O": 2.68}, "neighbours": {"K1": "9 O at 2.74 to 3.36 Å [1 more O at 3.47 Å]", "K2": "8 O at 2.68 to 3.01 Å [1 more O at 3.52 Å]", "Cu1": "6 O (5 at 1.94 to 2.14 and 1 at 2.77 Å) [1 more O at 3.10 Å]", "Cu2": "4 O (1 at 1.92, 2 at 1.94 and 1 at 1.98 Å) [CuO₄ square]", "S1, S2 and S3": "4 O at 1.45 to 1.55 Å", "O1, O2, O3, O8 and O9": "1 S at 1.49 to 1.50 Å, 1 Cu at 1.92 to 2.00 Å (S–O–Cu 120 to 133°) and 1 K at 2.74 to 3.00 Å", "O4": "1 S at 1.55 Å and 2 Cu at 1.98 and 2.02 Å", "O5": "1 S at 1.51 Å, 1 Cu at 1.96 Å (S–O–Cu 114°) and 2 K at 2.86 and 3.16 Å", "O6 and O11": "1 S at 1.45 Å and 2 K at 2.68 to 2.87 Å", "O7": "1 S at 1.45 Å and 3 K (1 at 2.79, 1 at 2.88 and 1 at 3.36 Å)", "O10": "1 S at 1.47 Å and 2 Cu at 2.14 and 2.77 Å", "O12": "1 S at 1.46 Å and 3 K (1 at 2.99, 1 at 3.01 and 1 at 3.15 Å)"}, "shortest_distances_of_other_pairs_Å": {"Cu–S": 2.92, "K–S": 3.4, "Cu–Cu": 3.42, "K–Cu": 3.98, "K–K": 4.0}, "lowest_mixture_of_other_formulas": [{"formula": "K2Cu3O(SO4)3", "space_group": "C2/c", "share_of_atoms": 0.553, "formation_energy_eV_per_atom": -1.475, "structure_is_from": "the Materials Project"}, {"formula": "K2S2O7", "space_group": "C2/c", "share_of_atoms": 0.289, "formation_energy_eV_per_atom": -1.808, "structure_is_from": "the Materials Project"}, {"formula": "CuSO4", "space_group": "Pnma", "share_of_atoms": 0.158, "formation_energy_eV_per_atom": -1.219, "structure_is_from": "the Materials Project"}], "energy_above_that_mixture_meV_per_atom": -15}, "measured": ["Measured at 293 K: a = 4.811 Å, b = 11.918 Å and c = 18.675 Å (Lander et al., Inorganic Chemistry, 2017; COD 4345349). The relaxed volume is 0.5% larger. In the measured cell, the relaxed fractional coordinates put every atom within 0.09 Å of its measured place.", "Measured: volume 14.09 Å³/atom (293 K, diffraction)."], "structure": {"cell": {"a": 4.802, "b": 11.906, "c": 18.827}, "sites": [["K", "4a", 0.1801, 0.1289, 0.4088], ["K", "4a", 0.1942, 0.1689, 0.8162], ["Cu", "4a", 0.2431, 0.1138, 0.0529], ["Cu", "4a", 0.2438, 0.485, 0.3425], ["S", "4a", 0.2089, 0.3792, 0.0471], ["S", "4a", 0.2339, 0.1401, 0.5995], ["S", "4a", 0.2454, 0.1176, 0.2184], ["O", "4a", 0.0342, 0.3599, 0.3788], ["O", "4a", 0.0474, 0.3915, 0.802], ["O", "4a", 0.0642, 0.1144, 0.6643], ["O", "4a", 0.0815, 0.0861, 0.1504], ["O", "4a", 0.1052, 0.8759, 0.4564], ["O", "4a", 0.1657, 0.0377, 0.2729], ["O", "4a", 0.1687, 0.2495, 0.5703], ["O", "4a", 0.1913, 0.7299, 0.5776], ["O", "4a", 0.1829, 0.051, 0.5455], ["O", "4a", 0.1903, 0.6067, 0.4737], ["O", "4a", 0.1886, 0.2334, 0.2365], ["O", "4a", 0.2023, 0.5318, 0.5951]], "relaxed_in": "r²SCAN", "before_relaxation": {"source": "a measured one from the Crystallography Open Database", "space_group": "P2_12_12_1", "cell": {"a": 4.811, "b": 11.918, "c": 18.675}, "sites": [["K", "4a", 0.1825, 0.1308, 0.4081], ["K", "4a", 0.1959, 0.1715, 0.8156], ["Cu", "4a", 0.2401, 0.1144, 0.0518], ["Cu", "4a", 0.2442, 0.484, 0.3427], ["S", "4a", 0.2098, 0.3804, 0.0478], ["S", "4a", 0.2311, 0.1408, 0.5988], ["S", "4a", 0.2467, 0.1166, 0.2186], ["O", "4a", 0.0359, 0.3579, 0.3784], ["O", "4a", 0.047, 0.3855, 0.8041], ["O", "4a", 0.0626, 0.1197, 0.6642], ["O", "4a", 0.0795, 0.0829, 0.1515], ["O", "4a", 0.1015, 0.8761, 0.4534], ["O", "4a", 0.1657, 0.0335, 0.273], ["O", "4a", 0.1678, 0.2488, 0.5682], ["O", "4a", 0.1825, 0.7272, 0.5761], ["O", "4a", 0.1838, 0.0507, 0.5471], ["O", "4a", 0.1949, 0.6027, 0.474], ["O", "4a", 0.203, 0.2315, 0.2378], ["O", "4a", 0.2054, 0.5335, 0.5991]]}}, "notes_on_the_results": {"notes": ["Through its 6 O, Cu1 shares an edge with 1 S, and corners with 3 Cu (Cu–O–Cu 118 to 156°) and 4 S. Through its 4 O, Cu2 shares corners with 1 Cu (Cu–O–Cu 118°) and 4 S. Through its 4 O, S1 shares an edge with 1 Cu, and corners with 2 Cu. Through their 4 O, S2 and S3 each share corners with 3 Cu. That count leaves out K.", "The relaxed crystal is itself among the listed phases, and the Materials Project or the COD lists a sample in its space group.", "Its opposed Cu moments are equal, as in an antiferromagnet, and it counts as ferrimagnetic only because no symmetry relates their sites.", "The band gap runs from the top of the valence bands at the zone-boundary point k = (0.5, 0.5, 0) in the spin of the negative moments to the bottom of the conduction bands at the zone-boundary point k = (0.5, 0, 0) in the other. At their nearest, the two edges' k-points lie 0.26 Å⁻¹ apart. The least direct gap within one spin lies at the zone-boundary point k = (0.5, 0, 0). Here k is in the reciprocal axes of the conventional cell.", "Without a U, the gap in r²SCAN of a compound with moments on an open d shell can be several times too narrow."]}, "run_times": {"relaxation_and_ground_state": ["The learned potential PET-MAD, first guess at the structure, which DFT may not use (76 atoms): 19 s on 4 vCPUs (Intel Xeon).", "r²SCAN single point, 45 runs: from 34 s (76 atoms, 20 k-points, light settings) to 3.6 min (76 atoms, 20 k-points, spin-polarised, light settings) on 16 vCPUs, summing to 68 min.", "r²SCAN relaxation, 3 runs (76 atoms, spin-polarised): from 65 s (8 k-points, 7 steps) to 4.8 min (20 k-points, 9 steps) on 16 vCPUs (Intel Xeon), summing to 7.3 min.", "r²SCAN single point with band energies, 3 runs (76 atoms, 42 k-points, spin-polarised): from 4.6 min (bands at 45 k-points) to 13 min (bands at 93 k-points) on 16 vCPUs (Intel Xeon), summing to 22 min.", "Together these used 26 vCPU-hours."]}}